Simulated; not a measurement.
{"formula": "MgMnVS4", "space_group": "Imm2", "property": "orbital make-up of the electronic states", "method": {"name": "r²SCAN, with Löwdin's projections of the states", "program": "our DFT code", "known_error": "In our tests on 61 crystals, our DFT code and VASP agreed within 0.05 eV on a centre and 1 point on a share nine times in ten, but another choice of orbitals often changes a share by 10 to 60% of itself, and typically moves a centre by 0.1 eV, or by 0.3 for an early metal's d and 0.7 for a metal's p."}, "notes": ["Our DFT code projects the states on free atoms' orbitals, made orthogonal by Löwdin's method, and our own script averages over energy, so counts and shares are approximate.", "A shell's centre is the mean energy of the middle 80% of its filled states, over all its element's atoms, and its marks are the means around their 10% and 90% points. Its count includes its share of the bonds, so a formally empty shell has one too.", "Energies are from the Fermi level, and states are counted down to −12 eV, or −17 for V 3d and S 3p. A shell may have gaps between its marks, so its centre is a mean and needn't be a level. Weight in a distant band can pull a mark far out, and the centre too.", "Densities of states are of both spins, and are converged to about 5%, except beside narrow peaks and in dips. Those at the Fermi level are averaged over about 0.1 eV, so beside a steep edge they take in its tail.", "The rest of the states lies in shells that aren't named, such as most elements' outer s, or in no orbital, as between the atoms. Most metals' empty p shells aren't projected on, so their neighbours' counts and shares take in part of that weight.", "The remaining notes are on the crystal's structure and ground state.", "Without a U, r²SCAN can turn an insulating sulfide or selenide with moments into a metal, as r²SCAN did GaV₄S₈ in our tests, though most such metals had no gap in HSE06 either.", "r²SCAN can give a metal moments that are too large, or that the real one lacks, and can choose the wrong order."], "values": {"filled_shells": {"Mn 3d": {"electrons_per_atom": 5.2, "centre_eV": -3.71, "lower_mark_eV": -5.1, "upper_mark_eV": -1.9}, "V 3d": {"electrons_per_atom": 3.6, "centre_eV": -2.01, "lower_mark_eV": -5.6, "upper_mark_eV": -0.3}, "S 3p": {"electrons_per_atom": 4.9, "centre_eV": -3.46, "lower_mark_eV": -5.3, "upper_mark_eV": -1.6}}, "states_at_the_fermi_level_per_eV_per_atom": 0.37, "mean_states_per_eV_per_atom_in_ranges_from_the_fermi_level": {"−1.5 to 0 eV": 0.35, "−0.3 to 0 eV": 0.32, "0 to 0.3 eV": 0.41, "0 to 1.5 eV": 0.28}, "shares_at_the_fermi_level_percent": {"S 3p": 43, "V 3d": 34, "Mn 3d": 18, "the rest": 5}, "states_at_the_fermi_level_per_eV_per_atom_of_its_element": {"Mn 3d": 0.45, "V 3d": 0.88, "S 3p": 0.28}}, "structure": {"cell": {"a": 7.072, "b": 7.233, "c": 10.5}, "sites": [["Mg", "2a", 0, 0, 0], ["Mg", "2b", 0, 0.5, 0.2517], ["Mn", "4d", 0, 0.2457, 0.6134], ["V", "4c", 0.2686, 0, 0.3696], ["S", "4c", 0.235, 0, 0.6028], ["S", "4c", 0.2761, 0, 0.1342], ["S", "4d", 0, 0.2199, 0.3777], ["S", "4d", 0, 0.2606, 0.8547]], "relaxed_in": "r²SCAN", "starting_structure": "a calculated one from the Alexandria database"}, "ground_state": {"method": "r²SCAN", "program": "our DFT code", "energy_above_hull_meV_per_atom": 52, "magnetic_order": "ferromagnetic"}, "notes_on_the_results": {"notes": ["Within 1.5 eV of the Fermi level the density of states, per eV and atom and averaged over about 0.1 eV, is highest (0.51) at −0.45 eV. It stays above half of that from −1.08 to +0.68 eV. Within 1.5 eV of the Fermi level it is lowest (0.061) at +0.90 eV."]}, "run_times": {"this_property": ["Our DFT code, r²SCAN single point with density of states (14 atoms, 7×7×7 k-mesh, 13×13×13 k-mesh for the density of states, spin-polarised): 2.9 min on 16 vCPUs (AMD EPYC)."]}}